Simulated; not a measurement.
{"formula": "Ba2InRuO6", "space_group": "P-3m1", "property": "surface energy and band edges", "of": {"face": "(0 0 0 1)", "termination": "half a plane of In, with 3 O at 1.23 Å beneath it as cut"}, "method": {"name": "r²SCAN on a slab, with HSE06 for the band edges that are marked so", "program": "dft", "known_error": "Magnets with a gap are untested, and on ten faces of other crystals ionisation energies were on average 0.8 eV too low in r²SCAN and 0.4 eV off in HSE06, and up to 1.7 and 1.1 too low."}, "notes": ["The slab was started in the crystal's magnetic order, and no other was tried at the face.", "The band edges are the crystal's own, and leave out the face's states in the gap.", "The moments are sizes, for each element's outermost atoms, however deep those lie. Each is within a sphere whose radius is about 0.4 of its atom's shortest bond, so a change in that bond at the face changes the value by that alone.", "The cut leaves half of one plane on each side, and a face that ends in a whole plane can have very different values.", "The cut breaks 20.2 Ba–O (3.07 Å) and 10.1 In–O (2.14 Å) bonds per nm², for the two new faces together.", "The slab's atoms weren't shaken in DFT, so any distortion that orders the orbitals at the face may have been missed. In our tests with a U on six faces whose ions have a choice of orbitals, shaking lowered two surface energies, by 12 and 23%.", "The slab is bare and stoichiometric. A learned potential (PET-OMat) chose its cut and starting positions, from which r²SCAN relaxed it, with its middle held. A reconstruction may have been missed.", "The remaining notes are on the crystal's structure and ground state.", "A real form can lie above another if it is made at high pressure or temperature. DFT can also misrank two forms, as r²SCAN puts rutile above anatase, and hcp Co above bcc.", "r²SCAN can choose the wrong magnetic order, or give one to a crystal that really has none."], "caution": "Some of these results are doubtful; see the notes after them.", "structure": {"cell": {"a": 5.862, "c": 14.509}, "sites": [["Ba", "2c", 0, 0, 0.2473], ["Ba", "2d", "1/3", "2/3", 0.0946], ["Ba", "2d", "1/3", "2/3", 0.4019], ["In", "1a", 0, 0, 0], ["In", "2d", "1/3", "2/3", 0.6514], ["Ru", "1b", 0, 0, 0.5], ["Ru", "2d", "1/3", "2/3", 0.8431], ["O", "6i", 0.1561, 0.8439, 0.5778], ["O", "6i", 0.1728, 0.8272, 0.9155], ["O", "6i", 0.513, 0.487, 0.2427]], "relaxed_in": "r²SCAN", "starting_structure": "a measured one from the Crystallography Open Database", "slab": {"atoms": 120, "thickness_A": 29.0, "surface_cell": {"a": 5.86, "b": 10.15, "gamma": 90.0}}}, "values": {"surface_energy_J_per_m2": 1.2, "ionisation_energy_eV": 4.75, "electron_affinity_eV": 3.47, "ionisation_energy_hse06_eV": 5.47, "electron_affinity_hse06_eV": 2.91, "gap_at_face_eV": 0.35, "filled_surface_states_above_valence_top_eV": 0.11, "empty_surface_states_below_conduction_bottom_eV": 0.82, "tensile_surface_stress_averaged_over_directions_N_per_m": -0.1, "outer_atoms_move_out_from_slab_middle_A": {"In": -0.03}, "moment_within_spheres_of_topmost_atoms_μB": {"Ru": {"least": 0.87, "greatest": 1.25}}, "their_moment_within_spheres_in_the_crystal_μB": {"Ru": 1.54}}, "ground_state": {"method": "r²SCAN", "program": "dft", "energy_above_hull_meV_per_atom": 29, "magnetic_order": "antiferromagnetic"}, "notes_on_the_results": {"notes": ["Another cut of this face, which the learned potential puts about as low or lower, wasn't calculated to the end or failed a check.", "The remaining notes are on the crystal's structure and ground state.", "The crystal lies 29 meV per atom above another structure of this formula, one from Alexandria in space group Fm-3m.", "Without a U, the gap in r²SCAN of a compound with moments on an open d shell can be several times too narrow.", "The ground state leaves out spin–orbit coupling, which is strong on Ru, and can change or remove the moments, and with them the order and any gap."]}, "run_times": {"this_property": ["The learned potential PET-OMat, first guess at the structure, which DFT may not use (60 atoms): 12 s on 4 vCPUs (AMD EPYC).", "The learned potential PET-OMat, screening and relaxations of candidate slabs, 5 runs: from 8 s (at most 96 atoms) to 23 min (at most 200 atoms, 10 faces) on 16 vCPUs (AMD EPYC), summing to 30 min.", "r²SCAN single point, 15 runs (spin-polarised): from 29 s (60 atoms, 16 k-points) to 23 min (300 atoms, 4 k-points, cell with vacuum) on 16 vCPUs (AMD EPYC), summing to 79 min.", "r²SCAN single point (180 atoms, 20 k-points, spin-polarised, cell with vacuum): 31 min on 32 vCPUs (Intel Xeon).", "r²SCAN single point, out of memory, 2 runs (300 atoms, 20 k-points, spin-polarised, cell with vacuum): 16 to 56 s each on 16 vCPUs (AMD EPYC).", "r²SCAN relaxation in a fixed cell, 5 runs (spin-polarised, cell with vacuum): from 2.0 min (60 atoms, 6 k-points, 9 steps) to 13 min (180 atoms, 8 k-points, 7 steps) on 16 vCPUs (AMD EPYC), summing to 37 min.", "r²SCAN relaxation in a fixed cell, 2 runs (12 k-points, spin-polarised, cell with vacuum): 31 min (180 atoms, 9 steps) and 66 min (300 atoms, 6 steps) on 32 vCPUs (Intel Xeon).", "r²SCAN single point with band energies, 3 runs (spin-polarised): from 15 s (60 atoms, 8 k-points, bands at 1 k-point) to 21 min (180 atoms, 10 k-points, bands at 18 k-points, cell with vacuum) on 16 vCPUs (AMD EPYC), summing to 31 min.", "HSE06 single point with band energies (60 atoms, 8 k-points, bands at 3 k-points, spin-polarised): 88 s on 32 vCPUs (AMD EPYC).", "HSE06 single point (60 atoms, 6 k-points, spin-polarised, cell with vacuum): 4.4 min on 16 vCPUs (AMD EPYC).", "HSE06 single point (120 atoms, 6 k-points, spin-polarised, cell with vacuum): 11 min on 32 vCPUs (AMD EPYC).", "Together these used 124 vCPU-hours.", "These runs were for 5 cuts of its faces together."]}}